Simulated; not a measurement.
{"formula": "RbKMnO4", "space_group": "Pnma", "property": "refractive index and optical absorption", "method": {"name": "r²SCAN+U by independent particles, moved to HSE06's gap, without excitons, local fields, phonons or spin–orbit coupling", "program": "dft", "known_error": "We have no test on magnets, and in our tests on 54 other crystals with direct gaps over 1.2 eV, it missed the refractive index measured below the gap by 3% on average."}, "notes": ["HSE06 can hold up moments and open a false gap in a compound that is really a metal, as many with one d electron or a mixed valence are.", "The onsets share the error of HSE06's gap. In our tests on 44 magnetic insulators of 3d metals, HSE06 missed the measured gap, mostly an edge of absorption, by 0.7 eV on average, and was usually too wide.", "The remaining notes are on the crystal's structure and ground state.", "In our tests on oxides, the gap in r²SCAN with a U missed measured ones by 0.5 eV on average, and was about as often too wide as too narrow.", "r²SCAN+U can choose the wrong magnetic order, or give one to a crystal that really has none."], "caution": "Some of these results are doubtful; see the notes after them.", "values": {"refractive_index_at_long_wavelengths": 1.86, "electronic_permittivity": 3.47, "refractive_index_at_589_nm": 2.02, "refractive_index_at_589_nm_by_polarisation": {"along a": 2.05, "along b": 1.99, "along c": 2.01}, "birefringence_at_long_wavelengths": 0.04, "birefringence_at_589_nm": 0.057, "abbe_number": null, "onset_of_direct_absorption_at_1_per_μm_eV": 1.98, "onset_above_band_gap_eV": 0.12, "onset_of_direct_absorption_at_10_per_μm_eV": 3.72, "direct_absorption_at_589_nm_per_μm": 2.7, "efficiency_of_an_ideal_solar_cell_0.5_μm_thick_by_direct_absorption_percent": 11.9}, "structure": {"cell": {"a": 7.835, "b": 5.927, "c": 10.382}, "sites": [["Rb", "4c", 0.1585, 0.25, 0.0873], ["K", "4c", 0.4914, 0.25, 0.8033], ["Mn", "4c", 0.2254, 0.25, 0.4189], ["O", "4c", 0.0173, 0.25, 0.4212], ["O", "4c", 0.2968, 0.25, 0.5681], ["O", "8d", 0.2025, 0.5256, 0.844]], "relaxed_in": "r²SCAN+U (U = 1.7 eV on Mn)", "starting_structure": "a guess, made by putting other elements into another crystal's structure, and relaxing or resizing it with learned potentials"}, "ground_state": {"method": "r²SCAN+U", "program": "dft", "energy_above_hull_meV_per_atom": 0, "magnetic_order": "ferromagnetic", "kind_of_order_is_decided_in_this_method": false}, "notes_on_the_results": {"notes": ["Every transition is moved up by 1.56 eV, which makes the least direct gap 1.86 eV, as in HSE06. That is also its band gap.", "The transition across r²SCAN+U's least direct gap, at Γ, is forbidden or nearly so: its Kane energy 2|p|²/m is under 0.01 eV. No transition at that point up to 3.0 eV higher has a mean Kane energy of 1 eV.", "Some polarisation reaches 1 per μm at 1.95 eV, and at 2.11 eV all of them do, a spread of 0.17 eV. By axis, it is first reached at 2.11 eV along a, 1.95 eV along b and 2.09 eV along c.", "Up to 9 eV, the mean ε₂, smoothed by 0.1 eV, has 7 peaks, of which the lowest in energy and the most prominent are 0.59 at 2.2 eV, 3.0 at 4.0 eV, 3.4 at 6.3 eV and 5.0 at 7.8 eV.", "Light of 589 nm lies above the direct gap, so the index there is the real part of a complex one, which we haven't tested and which can change fast with the wavelength. The mean index doesn't rise from 656 nm to 486, where it is 1.97 and 1.88, so it has no Abbe number.", "Sunlight (AM1.5G) offers 18.0 mA/cm² above the band gap of 1.86 eV, of which a film 500 nm thick on a mirror, with no reflection at its front, absorbs 8.4. With only the radiative loss of a perfect absorber with that gap, a film's efficiency would be 11.9%. That is as uncertain as the absorption near the edge.", "The shift exceeds the gap that it corrects, so the strength of the absorption near the edge is uncertain. Where that absorption is strong, the index is uncertain too, even at long wavelengths. In a magnet one shift for all transitions is crude, and those within an ion's own shell, which colour many such crystals, are missing.", "The remaining notes are on the crystal's structure and ground state.", "The magnetic order is undecided, since the lowest states are too close to rank with confidence.", "The gap depends on the order: in r²SCAN+U and on the same k-points, another state, with opposed spins and no net moment, has a gap that is 0.17 eV wider."]}, "run_times": {"this_property": ["HSE06 single point with band energies (28 atoms, 18 k-points, bands at 6 k-points, spin-polarised): 97 s on 16 vCPUs (Intel Xeon).", "r²SCAN+U single point with independent-particle optics (28 atoms, 80 k-points, 40-point k-mesh for the optics, 233 bands, k·p interpolation between the k-points, spin-polarised): 1.8 min on 16 vCPUs (Intel Xeon).", "r²SCAN+U single point with independent-particle optics (28 atoms, 80 k-points, 1 k-point for the optics, 53 empty bands, spin-polarised): 81 s on 16 vCPUs (Intel Xeon).", "Together these used 75 vCPU-minutes."]}}